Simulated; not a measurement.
{"formula": "HfTiCu2Si4", "space_group": "P4mm", "property": "surface energy and work function", "of": {"face": "(1 0 0)", "terminations": ["TiCuSi2, with HfCuSi2 at 1.81 Å beneath it as cut", "HfCuSi2, with TiCuSi2 at 1.81 Å beneath it as cut"]}, "method": {"name": "r²SCAN on a slab", "program": "dft", "known_error": "In our r²SCAN tests, work functions were 0.2 eV too low on average and up to 0.7 (37 faces of 16 crystals), and five elements' mean surface energies within 21% of measurement; compounds' are untested."}, "notes": ["The surface stress is rough: in our test on one face of a metal, it went from 0.8 to 1.9 N/m with the mesh and the thickness.", "The slab's two sides differ, so its energy and stress are their means, and any pair of numbers is in the order of the terminations.", "The slab is bare and stoichiometric. A learned potential (PET-OMat) chose its cut and starting positions, from which r²SCAN relaxed it, with its middle held. A reconstruction may have been missed, and no other thickness was tried.", "The values leave out spin–orbit coupling."], "values": {"mean_surface_energy_J_per_m2": 2.12, "work_function_eV": [4.61, 4.48], "mean_tensile_surface_stress_averaged_over_directions_N_per_m": 1.4, "outer_atoms_move_out_from_slab_middle_A": [{"Ti": -0.14, "Cu": -0.04, "Si": {"least": -0.12, "greatest": 0.12}}, {"Hf": -0.07, "Cu": 0.04, "Si": {"least": -0.09, "greatest": 0.06}}]}, "structure": {"cell": {"a": 3.617, "c": 8.756}, "sites": [["Hf", "1a", 0, 0, 0], ["Ti", "1b", 0.5, 0.5, 0.4655], ["Cu", "2c", 0.5, 0, 0.7212], ["Si", "1a", 0, 0, 0.5408], ["Si", "1b", 0.5, 0.5, 0.8981], ["Si", "2c", 0.5, 0, 0.2421]], "relaxed_in": "r²SCAN", "starting_structure": "a calculated one from the Open Quantum Materials Database", "slab": {"atoms": 24, "thickness_A": 10.9, "surface_cell": {"a": 3.62, "b": 8.76, "gamma": 90.0}}}, "ground_state": {"method": "r²SCAN", "program": "dft", "energy_above_hull_meV_per_atom": 14, "magnetic_order": "none"}, "notes_on_the_results": {"notes": ["The cut breaks 9.5 Hf–Si (2.71 to 2.79 Å), 9.5 Ti–Si (2.64 to 2.66 Å), 6.3 Cu–Cu (2.56 Å), 6.3 Cu–Si (2.38 to 2.40 Å), 6.3 Si–Si (2.56 Å), 3.2 Hf–Cu (3.04 Å) and 3.2 Ti–Cu (2.88 Å) bonds per nm², for the two new faces together."]}, "run_times": {"this_property": ["The learned potential PET-OMat, first guess at the structure, which DFT may not use (8 atoms): 7 s on 4 vCPUs (AMD EPYC).", "The learned potential PET-OMat, screening and relaxations of candidate slabs, 3 runs (at most 112 atoms): from 22 s (1 face) to 3.0 min (12 faces) on 16 vCPUs, summing to 4.0 min.", "r²SCAN relaxation in a fixed cell, 4 runs (cell with vacuum): from 11 s (16 atoms, 100 k-points, 5 steps) to 1.9 min (40 atoms, 32 k-points, 6 steps) on 16 vCPUs (Intel Xeon), summing to 3.4 min.", "r²SCAN single point, 2 runs (cell with vacuum): 2.0 min (24 atoms, 105 k-points) and 2.4 min (40 atoms, 66 k-points) on 16 vCPUs (Intel Xeon).", "r²SCAN single point, 5 runs: from 38 s (8 atoms, 1,800 k-points) to 3.0 min (8 atoms, 1,980 k-points) on 4 vCPUs (Intel Xeon), summing to 6.4 min.", "Together these used 3.6 vCPU-hours.", "These runs were for 4 cuts of its faces together."]}}